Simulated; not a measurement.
{"formula": "YTa2Al4", "space_group": "I4/mmm", "property": "optical response and colour of a metal", "method": {"name": "r²SCAN", "program": "dft", "known_error": "In our tests on 21 metals, its reflectance near 633 nm missed the measured one by 4 percentage points in the median, but by 19 to 28 in copper, TiN and AuAl₂, and in an earlier test by 38 in VN."}, "notes": ["The spectrum is that of independent particles, without local fields or spin–orbit coupling. The free electrons' damping isn't calculated, but taken as 0.1 eV. The transitions between bands are smeared by 0.1 eV, and their lifetimes, which would smooth peaks and dips, are left out.", "A reflectance is a flat surface's at normal incidence, and the colour is that of its mirror reflection in daylight. They and ε are means over polarisations. The film is free-standing and has that mean ε, and the sunlight is AM1.5G. The sphere is far smaller than the wavelength, and a value for a range is a mean over photon energy. The dip is the lowest clear local minimum from 390 to 750 nm, and its place is only rough.", "The lowest plasmon is taken as the first energy at which ε₁ rises through zero with an ε₂ under 2, or under 5 if that zero is sharp. The strongest peak of energy loss can lie far higher. Over 8 eV ε₁ often grazes zero, so the plasmon can be many eV wide, and another zero could have counted. Its energy hasn't been tested against measurement."], "structure": {"cell": {"a": 6.859, "c": 5.459}, "sites": [["Y", "2a", 0, 0, 0], ["Ta", "4d", 0, 0.5, 0.25], ["Al", "8h", 0.306, 0.306, 0]], "relaxed_in": "r²SCAN", "starting_structure": "a calculated one, made by putting other elements into a structure from the Materials Project or the Crystallography Open Database and relaxing it with the learned potential PET-OMat"}, "values": {"unscreened_plasma_energy_of_free_electrons_eV": 3.94, "least_unscreened_plasma_energy_over_polarisations_eV": 3.74, "polarisation_of_plasmon_and_onset": "along c", "lowest_plasmon_eV": 17.33, "interband_onset_eV": null, "reflectance_percent": {"450 nm": 56, "550 nm": 51, "633 nm": 50, "650 nm": 49}, "permittivity_at_633_nm": {"ε1": 6.6, "ε2": 20}, "dip_in_reflectance": {"wavelength_nm": 670, "reflectance_percent": 49}, "interband_ε2": {"0.5 eV": 24, "0.75 eV": 32, "1 eV": 35, "1.25 eV": 25, "1.5 eV": 20, "2 eV": 20, "3 eV": 13, "5 eV": 12}, "colour_CIELAB": {"L*": 76, "a*": 2, "b*": -4, "C*": 4}, "sunlight_absorbed_by_an_opaque_piece_percent": 46, "daylight_through_a_10_nm_film_percent": 22, "width_of_hyperbolic_range_eV": 0.0, "absorption_of_a_small_sphere_in_water_um2_per_um3": {"400 to 700 nm": 13, "700 to 1350 nm": 5.6}, "mean_interband_ε2_from_800_to_2500_nm": 28}, "ground_state": {"method": "r²SCAN", "program": "dft", "energy_above_hull_meV_per_atom": 6, "magnetic_order": "none"}, "notes_on_the_results": {"notes": ["The free electrons' plasma energy is 3.94 eV (3.7 across c and 4.3 along c). The plasmon is given for light polarised along c, where the crystal conducts best. That polarisation's ε₁ first rises through zero at 0.62 eV, but with an ε₂ of 45 that is too damped to count as a plasmon. The lowest zero that is sharp, or has little loss, is the plasmon at 17.33 eV.", "Up to 8 eV, the mean ε₂ of the transitions between bands has local peaks of 37 at 0.9 eV and 13 at 5.1 eV. For light polarised along c, the ε₂ of the transitions between bands is already over 1 at 0.3 eV, the lowest energy that is looked at, so no onset is given. A clear window, in which it stays under 1 just above the plasmon, is looked for only where the plasmon lies under 5 eV.", "The absorption of a small sphere of it in water has no strong, clear peak between 0.5 and 5 eV, but rises to 37 μm² per μm³ by 5 eV. The sphere's plasmon needs ε₁ near −3.5 and a small ε₂.", "From 0.95 eV to 1.79 eV, ε₁ is negative for one polarisation and positive for another, and that is the widest of several such stretches. But to count as hyperbolic it has to be larger in size than ε₂ in both, and no such range is 0.05 eV wide. Within that stretch it comes nearest at 1.36 eV, where ε is 4.4 + 18i across c and −6.7 + 29i along c."]}, "run_times": {"this_property": ["r²SCAN single point with independent-particle optics (7 atoms, 8×8×8 k-mesh, 53 empty bands): 7.0 min on 4 vCPUs (AMD EPYC)."]}}